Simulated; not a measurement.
{"formula": "LiGdCu2As2", "space_group": "P-3m1", "property": "relaxed structure and formation energy", "method": {"name": "r²SCAN", "program": "dft", "known_error": "On compounds other than oxides and halides in our tests, it missed measured formation enthalpies by 0.06 eV per atom and volumes by 1.6% on average. Its competing phases and elements may have used any of our builds. Put on one zero, their energies agreed within 0.13 meV per atom in nine of ten, but about one magnetic run in fifty ended in another state."}, "notes": ["A learned potential took the relaxation's first steps, and DFT finished it. No distortion of lower symmetry was looked for, except any that an order of spins or orbitals brings, so the crystal may be unstable against one.", "The hull is built from a list of measured and predicted phases of these elements, in the same method. Most of those were relaxed by a learned potential and then loosely by DFT, which in a few left the potential's cell as it was.", "In our tests the cohesive energies of 22 transition metals missed by 0.4 eV per atom on average, and a compound carries its elements' errors in proportion.", "The states at the Fermi level are averaged over about 0.1 eV.", "Our list of phases has no other structure of this formula, so none was compared.", "r²SCAN can choose the wrong magnetic order in a metal."], "caution": "Some of these results are doubtful; see the notes after them.", "values": {"formation_energy_eV_per_atom": -0.812, "energy_above_hull_meV_per_atom": 0, "cohesive_energy_eV_per_atom": 4.0, "band_gap_eV": 0.0, "states_at_fermi_level_per_eV_per_atom": 0.04, "unenhanced_sommerfeld_coefficient_mJ_per_K2_per_mol_of_atoms": 0.1, "density_g_per_cm3": 7.37, "volume_Å3_per_atom": 16.57, "magnetic_order": "ferromagnetic", "kind_of_order_is_decided_in_this_method": false, "net_moment_μB_per_formula_unit": 7.0, "dimensions_of_bonding": 3, "is_polar": false, "nearest_neighbours_Å": {"Cu–As": 2.43, "Li–Cu": 2.62, "Gd–As": 2.97}, "neighbours": {"Li": "6 Cu at 2.62 Å, 6 As at 2.87 Å and 2 Gd at 3.39 Å", "Gd": "6 As at 2.97 Å, 6 Cu at 3.30 Å and 2 Li at 3.39 Å [GdAs₆ octahedron]", "Cu": "4 As (3 at 2.43 and 1 at 2.72 Å), 3 Li at 2.62 Å, 3 Cu at 3.24 Å and 3 Gd at 3.30 Å [CuAs₄ tetrahedron, uneven bonds, angles 102 to 116°]", "As": "4 Cu (3 at 2.43 and 1 at 2.72 Å), 3 Li at 2.87 Å and 3 Gd at 2.97 Å"}, "lowest_mixture_of_other_formulas": [{"formula": "LiCuAs", "space_group": "P4/nmm", "share_of_atoms": 0.5, "formation_energy_eV_per_atom": -0.436, "structure_is_from": "OQMD"}, {"formula": "GdAs", "space_group": "Fm-3m", "share_of_atoms": 0.333, "formation_energy_eV_per_atom": -1.746, "structure_is_from": "the Materials Project"}, {"formula": "Cu", "share_of_atoms": 0.167}], "energy_above_that_mixture_meV_per_atom": -12}, "structure": {"cell": {"a": 4.117, "c": 6.774}, "sites": [["Li", "1a", 0, 0, 0], ["Gd", "1b", 0, 0, 0.5], ["Cu", "2d", "1/3", "2/3", 0.163], ["As", "2d", "1/3", "2/3", 0.7618]], "relaxed_in": "r²SCAN", "before_relaxation": {"source": "a calculated one, made by putting other elements into a structure from the Materials Project or the Crystallography Open Database and relaxing it with the learned potential PET-OMat", "space_group": "P-3m1", "cell": {"a": 4.147, "c": 6.789}, "sites": [["Li", "1a", 0, 0, 0], ["Gd", "1b", 0, 0, 0.5], ["Cu", "2d", "1/3", "2/3", 0.1681], ["As", "2d", "1/3", "2/3", 0.7595]]}}, "notes_on_the_results": {"notes": ["Through its 6 As, Li shares faces with 2 Gd and 6 Cu, edges with 6 Li, and corners with 12 Gd and 6 Cu. Through its 6 As, Gd shares faces with 2 Li, edges with 6 Gd and 6 Cu, and corners with 12 Li and 12 Cu. Through its 4 As, Cu shares faces with 3 Li, edges with 3 Gd and 3 Cu, and corners with 3 Li, 6 Gd and 6 Cu (Cu–As–Cu 116°).", "The formation energy is relative to bcc Li, ferromagnetic hcp Gd, fcc Cu and black As (not its usual form).", "The relaxed crystal is itself among the listed phases, one from OQMD.", "The magnetic order is undecided, since the lowest states are too close to rank with confidence.", "Its electrons could fill whole bands, but these overlap the next by at least 0.80 eV."]}, "run_times": {"relaxation_and_ground_state": ["r²SCAN single point, 7 runs (spin-polarised): from 10 s (6 atoms, 144 k-points) to 23 s (6 atoms, 1,152 k-points) on 4 vCPUs (Intel Xeon), summing to 1.8 min.", "r²SCAN single point, 6 runs (spin-polarised): from 16 s (12 atoms, 288 k-points, light settings) to 1.7 min (24 atoms, 288 k-points) on 16 vCPUs (Intel Xeon), summing to 4.2 min.", "r²SCAN relaxation (6 atoms, 450 k-points, spin-polarised, 7 steps): 14 s on 16 vCPUs (Intel Xeon).", "r²SCAN single point with band energies (6 atoms, 1,152 k-points, bands at 258 k-points, spin-polarised): 13 s on 16 vCPUs (Intel Xeon).", "r²SCAN single point with band energies (6 atoms, 1,152 k-points, bands at 22 k-points, spin-polarised): 48 s on 4 vCPUs (Intel Xeon).", "Together these used 85 vCPU-minutes."]}}